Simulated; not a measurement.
{"formula": "Cs2AgIrCl6", "space_group": "Fm-3m", "property": "effective masses", "method": {"name": "r²SCAN+rVV10 without spin–orbit coupling or phonons, as the bare bands' conductivity masses, averaged over each edge's carriers at 300 K", "program": "The DFT code and BoltzTraP2 26.3.1"}, "notes": ["The distance to the next band is the least at one k-point, among the states within 0.1 eV of the edge.", "Spin–orbit coupling on its heavy atoms can change the masses markedly.", "Spin–orbit coupling splits a degenerate valence top, and in our tests on nine cubic crystals made the holes' density-of-states mass 1.8 times lighter.", "The remaining notes are on the crystal's structure and ground state.", "r²SCAN+rVV10 puts Cu's and Ag's filled d levels too high, so such a compound's gap is typically 1 to 2 eV too narrow, and can close.", "With spin–orbit coupling a gap in r²SCAN+rVV10 is usually too narrow, so it needn't be nearer the real one than the gap without."], "caution": "Some of these results are doubtful; see the notes after them.", "structure": {"cell": {"a": 10.118}, "sites": [["Cs", "8c", 0.25, 0.25, 0.25], ["Ag", "4a", 0, 0, 0], ["Ir", "4b", 0.5, 0.5, 0.5], ["Cl", "24e", 0.2655, 0, 0]], "relaxed_in": "r²SCAN+rVV10", "starting_structure": "a calculated one from the Open Quantum Materials Database"}, "values": {"electron_mass_mₑ": 0.41, "electron_density_of_states_mass_mₑ": 0.85, "effective_density_of_conduction_states_at_300_K_per_cm3": 2e+19, "conduction_bottom_at": "X", "distance_to_the_next_conduction_band_eV": 1.98, "hole_mass_mₑ": 3.7, "hole_density_of_states_mass_mₑ": 13, "effective_density_of_valence_states_at_300_K_per_cm3": 1.2e+21, "valence_top_at": "X", "distance_to_the_next_valence_band_eV": 0.0}, "ground_state": {"method": "r²SCAN+rVV10", "program": "dft", "energy_above_hull_meV_per_atom": 0, "magnetic_order": "none"}, "notes_on_the_results": {"notes": ["Two bands meet at the valence top, to within 5 meV.", "The gap of these bands, 1.05 eV, is well under HSE06's with spin–orbit coupling, 2.02, so their edges may be other states than the real ones, or have other shapes."], "on_the_method": {"known_error": "We have no test on bands as narrow as its holes', whose masses depend strongly on the functional, and whose real carriers often hop as small polarons."}}, "run_times": {"this_property": ["r²SCAN+rVV10 single point with band energies, 2 runs (10 atoms, 4×4×4 k-mesh): 10 s (bands at 16 k-points) and 13 s (bands at 19 k-points) on 4 vCPUs (Intel Xeon).", "r²SCAN+rVV10 single point with band energies, 4 runs (10 atoms, 4×4×4 k-mesh): from 8 s (bands at 101 k-points) to 22 s (bands at 320 k-points) on 16 vCPUs (Intel Xeon), summing to 56 s.", "BoltzTraP2, band interpolation and Boltzmann transport (10 atoms, 4 bands, 187 irreducible k-points): 7 s on 4 vCPUs (AMD EPYC).", "Together these used 17 vCPU-minutes."]}}